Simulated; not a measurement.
{"formula": "V2CoPt", "space_group": "P4/mmm", "property": "electric field gradients and quadrupole couplings", "method": {"name": "r²SCAN", "program": "dft", "known_error": "These runs use the DFT code's usual PAW data, as the ground state did."}, "notes": ["The gradients are for atoms at rest. Vzz is the tensor's principal value of largest size. A coupling is the size of eQVzz/h, for the isotope's tabulated quadrupole moment Q (Stone, IAEA, INDC(NDS)-0833, 2021).", "Spin–orbit coupling is left out, which can move the gradients at and beside Pt. In our tests it moved some heavy elements' by next to nothing, and Bi's in Bi₂Se₃ by over half.", "We haven't compared a gradient at Pt with measurement, so the known error doesn't cover it.", "The gradients are those of the magnetic state, whose order, uneven filling of the orbitals or slight distortion can give a site a gradient or an asymmetry that the structure's symmetry forbids. Where it makes a site's atoms differ, the largest is given. An NQR line leaves out the hyperfine field of that order, which would split it.", "The remaining notes are on the crystal's structure and ground state.", "r²SCAN puts the magnetic metals Cr, Fe and Co too low in energy beside many of their compounds, so one that has been made can seem unstable, most of all where that element is among its competing phases.", "r²SCAN can give a metal moments that are too large, or that the real one lacks, and can choose the wrong order."], "caution": "Some of these results are doubtful; see the notes after them.", "structure": {"cell": {"a": 3.72, "c": 3.724}, "sites": [["V", "2e", 0, 0.5, 0.5], ["Co", "1a", 0, 0, 0], ["Pt", "1c", 0.5, 0.5, 0]], "relaxed_in": "r²SCAN", "starting_structure": "a calculated one, made by putting other elements into a structure from the Materials Project or the Crystallography Open Database and relaxing it with the learned potential PET-OMat"}, "values": {"sites": {"V": {"Vzz_1e21_V_per_m2": 1.78, "asymmetry": 0.7, "isotope": "51V", "quadrupole_coupling_size_MHz": 2.24, "highest_NQR_line_MHz": 0.455}, "Co": {"Vzz_1e21_V_per_m2": 1.67, "asymmetry": 0.0, "isotope": "59Co", "quadrupole_coupling_size_MHz": 16.9, "highest_NQR_line_MHz": 3.63}, "Pt": {"Vzz_1e21_V_per_m2": -1.17, "asymmetry": 0.0, "Vzz_axis": "along c"}}}, "ground_state": {"method": "r²SCAN", "program": "dft", "energy_above_hull_meV_per_atom": 63, "magnetic_order": "antiferromagnetic"}, "notes_on_the_results": {"notes": ["At Pt, a coarser mesh of k-points changes the gradient by 6%.", "By Löwdin's projections in the DFT code, Pt's d orbitals hold 8.85 electrons, and dxy + dx²−y² − (dxz + dyz)/2 − dz² is +0.05, with z along the axis of Vzz. These counts move charge from anions to cations, so they compare only between sites with like neighbours, and to about 0.03 electron. A positive imbalance makes Vzz more positive, but uneven p orbitals, which aren't counted, often outweigh it.", "The gradient at Pt is what is left of large parts that cancel.", "At V and Co, a coarser mesh of k-points may change the gradient by up to a quarter, or by 0.04 × 10²¹ V/m² where it is small."]}, "run_times": {"this_property": ["r²SCAN single point with electric field gradients (8 atoms, 3,872 k-points, spin-polarised): 56 s on 16 vCPUs (Intel Xeon).", "r²SCAN single point with electric field gradients on a coarser k-mesh as a check (8 atoms, 1,728 k-points, spin-polarised): 89 s on 4 vCPUs (Intel Xeon).", "r²SCAN single point (8 atoms, 1,944 k-points, spin-polarised): 46 s on 16 vCPUs (AMD EPYC).", "Together these used 33 vCPU-minutes."]}}